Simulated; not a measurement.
{"material": "amorphous Zn₄₁Sn₃₂Ga₂₇ oxide", "nominal_atomic_percent": {"Ga": 11.0, "O": 59.27, "Sn": 13.03, "Zn": 16.7}, "how_its_cells_were_made": "The learned potential PET-MAD-S 1.6 cooled 6 melts of about 100 atoms (starting temperature 3200 to 3700 K) at 70 to 80 K/ps, with its pressure corrected to DFT's, to 45% of their starting temperature, and then to 300 K in a few ps. VASP, in r²SCAN+rVV10 without spin, then relaxed each glass's atoms and volume at 0 K. Springs kept the hot anions from pairing. So fast a quench leaves more disorder than a real glass has, and the composition may really crystallise or unmix.", "cell": "Number 6 of 6. One cell's values scatter about the glass's.", "atoms_in_the_cell": {"Ga": 12, "O": 61, "Sn": 13, "Zn": 17}, "structure": {"method": "A learned potential's quench, last relaxed in r²SCAN+rVV10 by our DFT code.", "cubic_cell_side_angstrom": 10.91, "positions_angstrom": {"Ga": [[5.51, 1.67, 6.8], [8.02, 3.28, 10.68], [8.61, 8.21, 6.59], [3.21, 10.87, 5.43], [7.12, 8.41, 2.37], [10.4, 10.03, 8.59], [4.83, 3.18, 9.34], [0.14, 3.24, 4.92], [7.54, 0.15, 1.68], [7.24, 10.59, 4.93], [3.69, 5.36, 0.84], [1.73, 9.87, 10.38]], "O": [[3.45, 9.53, 9.8], [7.28, 9.35, 0.76], [5.99, 7.26, 3.19], [10.77, 5.47, 0.04], [9.41, 0.0, 1.68], [5.33, 0.22, 0.85], [8.41, 4.25, 1.24], [5.11, 3.33, 7.57], [3.48, 9.14, 2.3], [3.92, 1.56, 9.7], [7.12, 1.92, 1.93], [10.7, 5.91, 8.42], [1.46, 2.97, 9.01], [2.08, 5.73, 1.53], [2.2, 0.34, 0.69], [2.38, 6.47, 9.46], [1.42, 8.31, 0.45], [9.07, 10.77, 4.73], [5.19, 4.76, 1.84], [5.2, 5.85, 8.93], [9.36, 2.78, 4.3], [6.03, 0.99, 5.22], [10.11, 0.83, 7.65], [8.51, 1.54, 10.39], [8.79, 7.69, 2.44], [3.26, 6.77, 3.63], [9.32, 6.9, 5.55], [7.49, 5.16, 6.87], [7.07, 9.05, 6.04], [0.9, 1.72, 5.62], [0.45, 8.41, 3.03], [0.6, 2.75, 0.84], [0.96, 8.79, 8.77], [9.76, 8.04, 10.78], [8.57, 10.09, 9.04], [3.45, 4.05, 10.39], [4.11, 4.08, 4.35], [1.59, 10.07, 5.91], [10.13, 9.24, 6.87], [3.09, 0.84, 3.78], [6.85, 10.06, 3.17], [6.18, 3.53, 10.53], [4.52, 6.93, 0.36], [3.65, 1.14, 6.77], [4.89, 6.19, 5.61], [5.88, 8.87, 9.36], [10.28, 5.55, 2.78], [3.77, 8.01, 7.48], [7.62, 6.59, 10.88], [4.38, 9.52, 5.2], [3.6, 2.33, 1.65], [2.44, 4.27, 6.78], [1.5, 6.81, 5.83], [10.23, 4.18, 6.29], [6.2, 0.78, 8.48], [8.22, 7.47, 8.25], [8.88, 3.89, 9.19], [7.65, 2.22, 6.91], [7.16, 4.29, 4.14], [1.48, 4.03, 3.94], [0.29, 0.05, 10.01]], "Sn": [[8.26, 1.13, 8.44], [2.08, 7.65, 2.25], [8.3, 3.76, 5.78], [10.66, 0.04, 5.82], [7.83, 8.44, 9.96], [2.84, 5.46, 5.2], [4.16, 7.56, 9.37], [0.51, 7.1, 9.89], [3.68, 0.19, 2.01], [5.54, 5.38, 3.78], [2.32, 2.28, 10.8], [5.05, 10.71, 9.82], [9.21, 6.11, 1.16]], "Zn": [[10.15, 7.16, 3.91], [5.6, 5.23, 7.16], [5.31, 8.39, 6.46], [8.25, 3.18, 2.84], [0.68, 4.41, 1.96], [10.79, 6.04, 6.5], [5.51, 2.81, 1.47], [10.1, 9.15, 1.68], [8.6, 5.61, 8.38], [2.15, 2.34, 7.12], [10.32, 1.15, 0.46], [10.78, 4.05, 9.41], [6.04, 5.6, 10.72], [4.49, 8.33, 3.79], [1.93, 8.41, 6.91], [2.98, 2.77, 3.54], [2.42, 4.83, 8.57]]}}, "density": {"method": "The volume that VASP's r²SCAN+rVV10 gave after the learned potential's quench.", "known_error": "It was 4% from the measured density (root mean square) in 45 oxide glasses and dense films.", "g_per_cm3": 5.71}, "thermal_conductivity": {"method": "Calculated by the harmonic theory of Allen and Feldman, in r²SCAN+rVV10 without spin, by our plane-wave PAW DFT code. That relaxed the cell's atoms again at its volume, to 0.003 eV/Å, and found its force constants by perturbation theory, at 500 eV and Γ. They were interpolated to 4×4×4 wavevectors, with the long-ranged forces of the Born charges. A mode's diffusivity sums its couplings to the others by the heat flux, and we gave that sum's delta function a Gaussian's standard deviation of 0.97 meV, which is four spacings of the lower half of the modes. The modes have Bose–Einstein statistics, and the structure is frozen at every temperature. Anharmonicity, the long free paths of sound waves, any electrons' heat and a film's interfaces are left out.", "known_error": "It usually reads low, and it failed its check on films. For about 55 bulk oxide glasses at room temperature, it gave a median 0.8 of the measured value, and 0.65 to 1.1 for eight in ten. About a quarter of those were measured as diffusivities, which we multiplied by our own heat capacities. For 19 oxide and nitride films the median was 0.8 too, but that range was 0.5 to 1.6, and it predicted the changes between one laboratory's films no better than assuming none. In–Zn and In–Ga–Zn oxides read 0.45 to 0.75, and no oxide of Hf or Zr could be checked. Other temperatures are nearly unchecked, and the cold values can be much lower still, as Si₃N₄'s was at 100 K.", "at_300_k_w_per_m_k": 0.74, "along_x_y_and_z_at_300_k_w_per_m_k": [0.754, 0.778, 0.688], "by_temperature_w_per_m_k": {"100 K": 0.437, "150 K": 0.562, "200 K": 0.644, "250 K": 0.7, "300 K": 0.74, "400 K": 0.789, "500 K": 0.816, "600 K": 0.833}}, "dielectric_response": {"method": "Perturbation theory in r²SCAN+rVV10 by our DFT code, on a shifted 2×2×2 mesh, with the ions' part from the harmonic modes at Γ. One soft mode can dominate that part in a cell.", "known_error": "These weren't themselves checked against measurements. In 356 oxide cells both constants were a median 2% above those of a method in VASP, whose static constant erred by about 25% against measured oxides. That one was 1.6 to 1.8 times too high for five of nine films with much La or Zr, and only 0.4 to 0.6 of the four highest measured constants, those of Nb₂O₅, SrTa₂O₆, LaLuO₃ and a bismuth borate.", "electronic_dielectric_constant": 3.97, "static_dielectric_constant": 14.0, "mean_born_charges_e": {"Ga": 2.91, "O": -2.0, "Sn": 3.9, "Zn": 2.13}}, "run_times": ["r²SCAN+rVV10 relaxation, perturbation theory with a field and Allen–Feldman sums in our DFT code (103 atoms): 753 s on 16 vCPUs (AMD EPYC)."]}